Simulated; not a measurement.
{"formula": "Hg4TeSe2S", "space_group": "I-42m", "property": "Raman spectrum", "method": {"name": "harmonic modes at Γ, from force constants by displacements in r²SCAN+rVV10", "program": "The DFT code, with our own scripts for the modes and their symmetries", "known_error": "In our tests on 8 metals, half of 23 measured Raman lines were met within 2.1%, but three were 13 to 15% off."}, "notes": ["Only a few kinds of bond are examined in naming a mode's motion, so it may also stretch others.", "The lines' areas aren't calculated.", "The k-points can move a metal's low modes far: in our tests a denser mesh raised one by half in one metal, and made a large imaginary one real in another.", "Wavevectors q are in the reciprocal axes of the conventional cell.", "The values leave out spin–orbit coupling."], "caution": "Some of these results are doubtful; see the notes after them.", "structure": {"cell": {"a": 6.181, "c": 12.323}, "sites": [["Hg", "8i", 0.2331, 0.2331, 0.374], ["Te", "2a", 0, 0, 0], ["Se", "4d", 0, 0.5, 0.25], ["S", "2b", 0, 0, 0.5]], "relaxed_in": "r²SCAN+rVV10", "starting_structure": "a calculated one from the Alexandria database"}, "values": {"lines_allowed_by_symmetry": 14, "strongest_line_cm-1": null, "strongest_line_percent_of_area": null, "strongest_line_efficiency_1e-9_per_cm_per_sr": null, "total_efficiency_1e-9_per_cm_per_sr": null, "lines": [{"frequency_cm-1": 9, "symmetry": "E", "kinetic_energy_and_motion": "Hg 85%"}, {"frequency_cm-1": 20, "symmetry": "E", "kinetic_energy_and_motion": "Hg 90%"}, {"frequency_cm-1": 26, "symmetry": "B1", "kinetic_energy_and_motion": "Hg 88%"}, {"frequency_cm-1": 30, "symmetry": "B2", "kinetic_energy_and_motion": "Hg 86%"}, {"frequency_cm-1": 87, "symmetry": "A1", "kinetic_energy_and_motion": "Hg 100%"}, {"frequency_cm-1": 97, "symmetry": "A1", "kinetic_energy_and_motion": "Hg 100%"}, {"frequency_cm-1": 115, "symmetry": "B2", "kinetic_energy_and_motion": "Te 47%, Hg 30%, Se 21%"}, {"frequency_cm-1": 116, "symmetry": "E", "kinetic_energy_and_motion": "Te 43%, Hg 29%, Se 26%"}, {"frequency_cm-1": 150, "symmetry": "E", "kinetic_energy_and_motion": "Se 52%, Te 33%; stretches Hg–Se"}, {"frequency_cm-1": 153, "symmetry": "B2", "kinetic_energy_and_motion": "Se 61%, Te 31%; stretches Hg–Se"}, {"frequency_cm-1": 168, "symmetry": "E", "kinetic_energy_and_motion": "Se 92%; stretches Hg–Se"}, {"frequency_cm-1": 169, "symmetry": "B1", "kinetic_energy_and_motion": "Se 88%; stretches Hg–Se"}, {"frequency_cm-1": 242, "symmetry": "E", "kinetic_energy_and_motion": "S 90%; stretches Hg–S"}, {"frequency_cm-1": 244, "symmetry": "B2", "kinetic_energy_and_motion": "S 92%; stretches Hg–S"}], "optical_modes_by_where_symmetry_allows_them": {"Raman": "2A1 + 2B1", "Raman and infrared": "4B2 + 6E", "neither Raman nor infrared": "A2"}}, "ground_state": {"method": "r²SCAN+rVV10", "program": "dft", "energy_above_hull_meV_per_atom": 30, "magnetic_order": "none"}, "notes_on_the_results": {"notes": ["In r²SCAN+rVV10 the crystal has no gap, so any laser would be in resonance.", "The lowest frequency is too near zero to tell whether the crystal would distort, since for such a vibration a real one under 20 cm⁻¹ can't be told from an imaginary one.", "Its harmonic spectrum, by frozen waves, has a mode of 6i cm⁻¹ at the zone-boundary point q = (0, 0, 1), so the crystal may distort at 0 K, and all of this is for the undistorted structure.", "The remaining notes are on the crystal's structure and ground state.", "The ground state's bands, in r²SCAN+rVV10, touch or overlap only slightly, and that functional can close a real gap."]}, "run_times": {"this_property": ["r²SCAN+rVV10 finite-difference Γ-point phonons with their ground state (8 atoms, 392 k-points): 5.3 min on 16 vCPUs (AMD EPYC)."]}}